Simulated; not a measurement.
{"formula": "La2MgPd4Zn3", "space_group": "P-4m2", "property": "Bader charges", "method": {"name": "r²SCAN, with Bader's analysis of the density", "program": "our DFT code", "known_error": "In our tests on over 100 crystals, our DFT code's and VASP's mean charges of an element differed by 0.01 e in the median, and by about 0.3 e at most, in perchlorates, where our DFT code's match a calculation with all the electrons."}, "notes": ["Sites are numbered by element in the order of the structure's list, and are given only where an element's atoms differ by 0.05 e or more.", "A Bader charge is not an oxidation state: in a salt it's usually smaller, and in an alloy it also counts how the atoms share the space.", "Our own script averages the atoms' charges, and gives any maximum of the density on a bond between two like atoms of a non-metal or metalloid to those atoms.", "Electrons between the atoms, as in an electride, count as an atom's unless the density has a maximum there."], "structure": {"cell": {"a": 4.227, "c": 11.037}, "sites": [["La", "2g", 0, 0.5, 0.2613], ["Mg", "1a", 0, 0, 0], ["Pd", "1c", 0.5, 0.5, 0.5], ["Pd", "1d", 0, 0, 0.5], ["Pd", "2g", 0, 0.5, 0.8557], ["Zn", "1b", 0.5, 0.5, 0], ["Zn", "2g", 0, 0.5, 0.6254]], "relaxed_in": "r²SCAN", "starting_structure": "a calculated one from the Alexandria database"}, "values": {"mean_charges_e": {"La": 1.57, "Mg": 1.48, "Pd": -1.13, "Zn": -0.03}, "charges_of_unlike_sites_e": {"Pd1": -0.69, "Pd2": -0.69, "Pd3": -1.58, "Zn1": -0.15, "Zn2": 0.03}, "mean_basin_volumes_Å3": {"La": 22.6, "Mg": 6.8, "Pd": 24.2, "Zn": 16.1}}, "ground_state": {"method": "r²SCAN", "program": "our DFT code", "energy_above_hull_meV_per_atom": 42, "magnetic_order": "none"}, "run_times": {"this_property": ["Our DFT code, r²SCAN single point with Bader charges (10 atoms, 432 k-points): 46 s on 4 vCPUs (AMD EPYC)."]}}